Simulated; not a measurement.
{"formula": "Ca2Pt4ZnSn3", "space_group": "P-4m2", "property": "optical response and colour of a metal", "method": {"name": "r²SCAN", "program": "dft", "known_error": "In our tests on 21 metals, its reflectance near 633 nm missed the measured one by 4 percentage points in the median, but by 19 to 28 in copper, TiN and AuAl₂, and in an earlier test by 38 in VN."}, "notes": ["The spectrum is that of independent particles, without local fields or spin–orbit coupling. The free electrons' damping isn't calculated, but taken as 0.1 eV. The transitions between bands are smeared by 0.1 eV, and their lifetimes, which would smooth peaks and dips, are left out.", "A reflectance is a flat surface's at normal incidence, and the colour is that of its mirror reflection in daylight. They and ε are means over polarisations. The film is free-standing and has that mean ε, and the sunlight is AM1.5G. The sphere is far smaller than the wavelength, and a value for a range is a mean over photon energy.", "The lowest plasmon is taken as the first energy at which ε₁ rises through zero with an ε₂ under 2, or under 5 if that zero is sharp. The strongest peak of energy loss can lie far higher. Over 8 eV ε₁ often grazes zero, so the plasmon can be many eV wide, and another zero could have counted. Its energy hasn't been tested against measurement."], "structure": {"cell": {"a": 4.366, "c": 11.17}, "sites": [["Ca", "2g", 0, 0.5, 0.2571], ["Pt", "1a", 0, 0, 0], ["Pt", "1b", 0.5, 0.5, 0], ["Pt", "2g", 0, 0.5, 0.6326], ["Zn", "1c", 0.5, 0.5, 0.5], ["Sn", "1d", 0, 0, 0.5], ["Sn", "2g", 0, 0.5, 0.8651]], "relaxed_in": "r²SCAN", "starting_structure": "a calculated one from the Alexandria database"}, "values": {"unscreened_plasma_energy_of_free_electrons_eV": 4.59, "least_unscreened_plasma_energy_over_polarisations_eV": 3.2, "polarisation_of_plasmon_and_onset": "across c", "lowest_plasmon_eV": 12.64, "interband_onset_eV": null, "reflectance_percent": {"450 nm": 46, "550 nm": 58, "633 nm": 65, "650 nm": 68}, "permittivity_at_633_nm": {"ε1": -9.4, "ε2": 9.7}, "interband_ε2": {"0.5 eV": 91, "0.75 eV": 46, "1 eV": 31, "1.25 eV": 22, "1.5 eV": 20, "2 eV": 9.2, "3 eV": 7.4, "5 eV": 6.4}, "plasmonic_quality_−ε1/ε2_at_633_nm": 0.97, "colour_CIELAB": {"L*": 80, "a*": 1, "b*": 12, "C*": 12}, "sunlight_absorbed_by_an_opaque_piece_percent": 35, "daylight_through_a_10_nm_film_percent": 42, "width_of_hyperbolic_range_eV": 0.0, "absorption_of_a_small_sphere_in_water_um2_per_um3": {"400 to 700 nm": 28, "700 to 1350 nm": 5.4}, "mean_interband_ε2_from_800_to_2500_nm": 37}, "ground_state": {"method": "r²SCAN", "program": "dft", "energy_above_hull_meV_per_atom": 67, "magnetic_order": "none"}, "notes_on_the_results": {"notes": ["The free electrons' plasma energy is 4.59 eV (5.2 across c and 3.2 along c). The plasmon is given for light polarised across c, where the crystal conducts best. That polarisation's ε₁ first rises through zero at 2.51 eV, but with an ε₂ of 8.4 that is too damped to count as a plasmon. The lowest zero that is sharp, or has little loss, is the plasmon at 12.64 eV.", "For light polarised across c, the ε₂ of the transitions between bands is already over 1 at 0.3 eV, the lowest energy that is looked at, so no onset is given. A clear window, in which it stays under 1 just above the plasmon, is looked for only where the plasmon lies under 5 eV.", "At 633 nm, by axis, ε is −6.3 + 9.6i across c and −16 + 9.8i along c. Depending on the polarisation, it reflects 59% across c and 78% along c, a contrast of 19 points.", "The absorption of a small sphere of it in water has no strong, clear peak between 0.5 and 5 eV, but rises to 69 μm² per μm³ by 5 eV. The sphere's plasmon needs ε₁ near −3.5 and a small ε₂.", "From 5.41 eV to 6.92 eV, ε₁ is negative for one polarisation and positive for another, and that is the widest of several such stretches. But to count as hyperbolic it has to be larger in size than ε₂ in both, and no such range is 0.05 eV wide. Within that stretch it comes nearest at 6.52 eV, where ε is 0.43 + 4.7i across c and −0.63 + 3.7i along c."]}, "run_times": {"this_property": ["r²SCAN single point with independent-particle optics (10 atoms, 294 k-points, 147-point k-mesh for the optics, 169 bands, k·p interpolation between the k-points): 2.0 min on 4 vCPUs (AMD EPYC)."]}}